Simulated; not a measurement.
{"formula": "WNi12Al3", "space_group": "P4/mmm", "property": "magnetic ground state among collinear orders", "method": {"name": "r²SCAN", "program": "dft", "known_error": "On metals of V to Ni other than oxides and halides in our tests, it told rightly whether a magnet has a net moment or is an antiferromagnet in 82 of 96, made strong magnets' net moments 14% too large on average, and gave moments to 13 of 22 that have no magnetic order. Its competing phases and elements may have used any of our builds. Put on one zero, their energies agreed within 0.13 meV per atom in nine of ten, but about one magnetic run in fifty ended in another state."}, "notes": ["The moments are spins alone, and a site's is that within a sphere whose radius is about 0.4 of its atom's shortest bond.", "A label such as Ni2 counts that element's sites, in the structure's order.", "The values with spin–orbit coupling rest on a further run, with no atom moved and the spins started along c. All the others leave it out.", "Moments that are too large can reverse the polarisation's sign, as they do in iron.", "In our tests r²SCAN made most magnetic metals' net moments too large, a few by over half. A weak moment can be several times too large, and even a large one may not be real."], "caution": "Some of these results are doubtful; see the notes after them.", "structure": {"cell": {"a": 3.552, "c": 14.101}, "sites": [["W", "1a", 0, 0, 0], ["Ni", "1c", 0.5, 0.5, 0], ["Ni", "1d", 0.5, 0.5, 0.5], ["Ni", "2h", 0.5, 0.5, 0.2509], ["Ni", "4i", 0, 0.5, 0.1254], ["Ni", "4i", 0, 0.5, 0.3769], ["Al", "1b", 0, 0, 0.5], ["Al", "2g", 0, 0, 0.2564]], "relaxed_in": "r²SCAN", "starting_structure": "a calculated one from the Alexandria database"}, "values": {"magnetic_order": "ferromagnetic", "kind_of_order_is_decided_in_this_method": false, "net_moment_μB_per_formula_unit": 1.1, "magnetisation_T": 0.072, "site_moments_μB": {"Ni2": 0.42, "Ni3": 0.03, "Ni5": 0.25}, "spin_polarisation_at_fermi_level_percent": -53, "with_spin_orbit": {"sizes_of_spin_moments_μB": {"Ni": {"from": 0.01, "to": 0.42}}, "net_spin_moment_μB_per_formula_unit": 1.11}, "without_it_on_the_same_k_points": {"sizes_of_spin_moments_μB": {"Ni": {"from": 0.01, "to": 0.42}}, "net_spin_moment_μB_per_formula_unit": 1.11}, "list_of_orders": [{"order": "parallel spins", "energy_meV_per_magnetic_atom": 0}, {"order": "spins opposed in all of the Ni5–Ni5 pairs at 10.63 Å", "energy_meV_per_magnetic_atom": 0.1}, {"order": "no moments", "energy_meV_per_magnetic_atom": 14.1}]}, "ground_state": {"method": "r²SCAN", "program": "dft", "energy_above_hull_meV_per_atom": 1}, "notes_on_the_results": {"notes": ["By their coarse meshes of k-points, the list's energies can be several meV off.", "The polarisation is averaged over about 0.1 eV, and is negative since it favours the minority spin.", "The magnetic order is undecided, since the lowest states are too close to rank with confidence. One of them has opposed spins and no net moment, and the values are for another. DFT often gives a metal weak moments that the real one lacks, so this one's may not be real.", "This is the lowest state found from 16 collinear starts. The list's distances and energies, per magnetic atom, are from rougher runs with fewer k-points, on the structure relaxed from parallel spins. With the full k-points, and relaxed only where that promised a gain, the best other state lies 0.2 meV per magnetic atom higher. The atoms that count as magnetic here are 5/12 of the Ni."]}}